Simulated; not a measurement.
{"formula": "VPd3Pt2", "space_group": "Cmmm", "property": "relaxed structure and formation energy", "method": {"name": "r²SCAN", "program": "dft", "known_error": "On magnetic metals in our tests, it missed measured formation enthalpies by 0.08 eV per atom and volumes by 2% on average. Its competing phases and elements may have used any of our builds. Put on one zero, their energies agreed within 0.13 meV per atom in nine of ten, but about one magnetic run in fifty ended in another state."}, "notes": ["A learned potential took the relaxation's first steps, and DFT finished it. No distortion of lower symmetry was looked for, except any that an order of spins or orbitals brings, so the crystal may be unstable against one.", "The values with spin–orbit coupling rest on a further run, with no atom moved and the spins started along c. All the others leave it out.", "The hull is built from a list of measured and predicted phases of these elements, in the same method. Most of those were relaxed by a learned potential and then loosely by DFT, which in a few left the potential's cell as it was.", "In our tests the cohesive energies of 22 transition metals missed by 0.4 eV per atom on average, and a compound carries its elements' errors in proportion.", "The states at the Fermi level are averaged over about 0.1 eV.", "A label such as Pd1 counts that element's sites, in the structure's order.", "The formation energy is relative to bcc V, fcc Pd (ferromagnetic in r²SCAN, unlike the real metal; the moments lower that metal by about 10 meV per Pd atom) and fcc Pt.", "Our list of phases has no other structure of this formula, so none was compared.", "r²SCAN can give a metal moments that are too large, or that the real one lacks, and can choose the wrong order."], "values": {"formation_energy_eV_per_atom": -0.294, "energy_above_hull_meV_per_atom": 27, "cohesive_energy_eV_per_atom": 5.02, "band_gap_eV": 0.0, "states_at_fermi_level_per_eV_per_atom": 1.01, "unenhanced_sommerfeld_coefficient_mJ_per_K2_per_mol_of_atoms": 2.37, "density_g_per_cm3": 14.26, "volume_Å3_per_atom": 14.76, "magnetic_order": "ferromagnetic", "kind_of_order_is_decided_in_this_method": true, "net_moment_μB_per_formula_unit": 1.39, "formation_energy_with_spin_orbit_eV_per_atom": -0.288, "band_gap_with_spin_orbit_eV": 0.0, "states_at_fermi_level_with_spin_orbit_per_eV_per_atom": 0.96, "dimensions_of_bonding": 3, "is_polar": false, "nearest_neighbours_Å": {"V–Pt": 2.68, "Pd–Pt": 2.7, "Pd–Pd": 2.73}, "neighbours": {"V": "4 Pt at 2.68 Å and 8 Pd (4 at 2.75 and 4 at 2.76 Å) [cuboctahedron]", "Pd1": "4 Pt at 2.70 Å, 4 Pd at 2.73 Å and 4 V at 2.75 Å [cuboctahedron]", "Pd2": "4 Pd (2 at 2.73 and 2 at 2.77 Å), 6 Pt (4 at 2.75 and 2 at 2.85 Å) and 2 V at 2.76 Å [cuboctahedron]", "Pt": "2 V at 2.68 Å, 8 Pd (2 at 2.70, 4 at 2.75 and 2 at 2.85 Å) and 2 Pt at 2.88 Å [cuboctahedron]"}, "shortest_distances_of_other_pairs_Å": {"V–V": 3.85}, "lowest_mixture_of_other_formulas": [{"formula": "VPd4Pt3", "space_group": "Immm", "share_of_atoms": 0.5, "formation_energy_eV_per_atom": -0.276, "structure_is_from": "Alexandria"}, {"formula": "VPd8", "space_group": "I4/mmm", "share_of_atoms": 0.281, "formation_energy_eV_per_atom": -0.173, "structure_is_by_analogy": true}, {"formula": "VPt2", "space_group": "Immm", "share_of_atoms": 0.219, "formation_energy_eV_per_atom": -0.615, "structure_is_from": "the Materials Project"}], "energy_above_that_mixture_meV_per_atom": 27}, "structure": {"cell": {"a": 3.848, "b": 11.725, "c": 3.926}, "sites": [["V", "2a", 0, 0, 0], ["Pd", "2c", 0.5, 0, 0.5], ["Pd", "4j", 0, 0.1653, 0.5], ["Pt", "4i", 0, 0.3415, 0]], "relaxed_in": "r²SCAN", "before_relaxation": {"source": "a calculated one from the Alexandria database", "space_group": "Cmmm", "cell": {"a": 3.871, "b": 11.708, "c": 3.99}, "sites": [["V", "2a", 0, 0, 0], ["Pd", "2c", 0.5, 0, 0.5], ["Pd", "4j", 0, 0.1645, 0.5], ["Pt", "4i", 0, 0.343, 0]]}}, "run_times": {"relaxation_and_ground_state": ["The learned potential PET-OMat, first guess at the structure, which DFT may not use (6 atoms): 9 s on 4 vCPUs (AMD EPYC).", "r²SCAN single point, 7 runs (6 atoms): from 9 s (120 k-points, spin-polarised) to 25 s (972 k-points, spin-polarised) on 4 vCPUs (AMD EPYC), summing to 2.0 min.", "r²SCAN single point, 7 runs (spin-polarised): from 11 s (12 atoms, 300 k-points, light settings) to 44 s (24 atoms, 120 k-points, light settings) on 16 vCPUs, summing to 2.6 min.", "r²SCAN relaxation, 2 runs (spin-polarised): 16 s (6 atoms, 400 k-points, 6 steps) and 32 s (12 atoms, 200 k-points, 5 steps) on 16 vCPUs (AMD EPYC).", "r²SCAN single point with band energies (6 atoms, 972 k-points, bands at 375 k-points, spin-polarised): 18 s on 16 vCPUs (AMD EPYC).", "r²SCAN single point with density of states (6 atoms, 288 k-points, 2,304-point k-mesh for the density of states, spin-polarised): 14 s on 16 vCPUs (AMD EPYC).", "r²SCAN+SOC single point with density of states (6 atoms, 288 k-points, 2,304-point k-mesh for the density of states): 34 s on 16 vCPUs (AMD EPYC).", "Together these used 80 vCPU-minutes."]}}